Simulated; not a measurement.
{"formula": "Sr2Sn3Bi3", "space_group": "P-62m", "property": "Bader charges", "method": {"name": "r²SCAN+rVV10, with Bader's analysis of the density", "program": "our DFT code", "known_error": "In our tests on over 100 crystals, our DFT code's and VASP's mean charges of an element differed by 0.01 e in the median, and by about 0.3 e at most, in perchlorates, where our DFT code's match a calculation with all the electrons."}, "notes": ["A Bader charge is not an oxidation state: in a salt it's usually smaller, and in an alloy it also counts how the atoms share the space.", "Our own script averages the atoms' charges, and gives any maximum of the density on a bond between two like atoms of a non-metal or metalloid to those atoms.", "Electrons between the atoms, as in an electride, count as an atom's unless the density has a maximum there.", "The values leave out spin–orbit coupling."], "structure": {"cell": {"a": 8.362, "c": 4.294}, "sites": [["Sr", "2c", "1/3", "2/3", 0], ["Sn", "3f", 0.2093, 0, 0], ["Bi", "3g", 0.6671, 0, 0.5]], "relaxed_in": "r²SCAN+rVV10", "starting_structure": "a calculated one from the Alexandria database"}, "values": {"mean_charges_e": {"Sr": 1.34, "Sn": 0.0, "Bi": -0.89}, "mean_basin_volumes_Å3": {"Sr": 21.1, "Sn": 30.1, "Bi": 42.5}}, "ground_state": {"method": "r²SCAN+rVV10", "program": "our DFT code", "energy_above_hull_meV_per_atom": 107, "magnetic_order": "none"}, "notes_on_the_results": {"notes": ["The remaining notes are on the crystal's structure and ground state.", "Spin–orbit coupling takes the ground state's density of states at the Fermi level from 0.37 to 0.47 per eV per atom."]}, "run_times": {"this_property": ["Our DFT code, r²SCAN+rVV10 single point with Bader charges (8 atoms, 432 k-points): 23 s on 4 vCPUs (AMD EPYC)."]}}